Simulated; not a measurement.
{"formula": "Ti2(PO4)3", "space_group": "R-3c", "property": "electric field gradients and quadrupole couplings", "method": {"name": "r²SCAN", "program": "dft", "known_error": "In our tests on 74 crystals, none a known magnet or with a U, 83 quadrupole couplings lay typically 10% from the measured ones, but small ones can be far off, and in four salts with nearly degenerate d orbitals Fe's Mössbauer splittings were mostly 1.6 to 3 times too large."}, "notes": ["The gradients are for atoms at rest. Vzz is the tensor's principal value of largest size. A coupling is the size of eQVzz/h, for the isotope's tabulated quadrupole moment Q (Stone, IAEA, INDC(NDS)-0833, 2021). A site's number counts its element's sites in the structure's order.", "The gradients are those of the magnetic state, whose order, uneven filling of the orbitals or slight distortion can give a site a gradient or an asymmetry that the structure's symmetry forbids. Where it makes a site's atoms differ, the largest is given. An NQR line leaves out the hyperfine field of that order, which would split it.", "The remaining notes are on the crystal's structure and ground state.", "r²SCAN can give a metal moments that are too large, or that the real one lacks, and can choose the wrong order."], "caution": "Some of these results are doubtful; see the notes after them.", "structure": {"cell": {"a": 8.575, "c": 21.917}, "sites": [["Ti", "12c", 0, 0, 0.1409], ["P", "18e", 0.2816, 0, 0.25], ["O", "36f", 0.0312, 0.1964, 0.1937], ["O", "36f", 0.0314, 0.1989, 0.9076]], "relaxed_in": "r²SCAN", "starting_structure": "a calculated one from the Materials Project"}, "values": {"sites": {"Ti": {"Vzz_1e21_V_per_m2": 0.62, "asymmetry": 0.0, "Vzz_axis": "along c", "isotope": "49Ti", "quadrupole_coupling_size_MHz": 3.69, "highest_NQR_line_MHz": 0.79}, "P": {"Vzz_1e21_V_per_m2": 0.66, "asymmetry": 0.04}, "O1": {"Vzz_1e21_V_per_m2": 8.52, "asymmetry": 0.17, "isotope": "17O", "quadrupole_coupling_size_MHz": 5.28, "highest_NQR_line_MHz": 1.57}, "O2": {"Vzz_1e21_V_per_m2": 8.44, "asymmetry": 0.1, "isotope": "17O", "quadrupole_coupling_size_MHz": 5.23, "highest_NQR_line_MHz": 1.56}}}, "ground_state": {"method": "r²SCAN", "program": "dft", "energy_above_hull_meV_per_atom": 55, "magnetic_order": "ferromagnetic", "kind_of_order_is_decided_in_this_method": false}, "notes_on_the_results": {"notes": ["At P, O1 and O2, a coarser mesh of k-points may change the gradient by up to a quarter, or by 0.04 × 10²¹ V/m² where it is small.", "The remaining notes are on the crystal's structure and ground state.", "The magnetic order is undecided, since the lowest states are too close to rank with confidence.", "The ground state's Fermi level lies about 0.2 eV below a gap of about 3.1 eV, with 2 holes between them for every 34 atoms. The crystal's carriers and moments are those of holes in its anions' p bands. A functional without exact exchange spreads such holes too far, and so can a hybrid on the same symmetric structure. A real crystal would probably trap them, on single anions or in bonds between two, and not be a magnetic metal."]}, "run_times": {"this_property": ["r²SCAN single point with electric field gradients, 2 runs (34 atoms, spin-polarised): 29 s (5×5×5 k-mesh) and 45 s (6×6×6 k-mesh) on 16 vCPUs (AMD EPYC)."]}}